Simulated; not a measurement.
{"formula": "PrPtSi", "space_group": "I4_1md", "property": "plasma frequency and Fermi velocity", "method": {"name": "r²SCAN", "program": "Our DFT code and BoltzTraP2 26.3.1", "known_error": "In our tests on 28 metals, its plasma frequencies missed the measured ones by 13% in the median and were mostly too high, most of all in the magnets Fe and FeSn, at 1.7 and 2.6 times the measured."}, "notes": ["BoltzTraP2 interpolated the bands from 387 irreducible k-points. The sums over the Fermi surface are at 300 K, without spin–orbit coupling. The plasma frequency is Drude's, unscreened. All electrons are taken to have one mean free path λ, which isn't calculated. Correlations that make electrons heavier are left out.", "The remaining notes are on the crystal's structure and ground state.", "Pr is calculated as trivalent, with its 4f electrons held in the core, so their moment and levels are left out. Its PAW file is pslibrary's, regenerated with an added f projector that was set by agreement with VASP.", "The ground state's values with spin–orbit coupling are our DFT code's without it, plus the changes that VASP finds in r²SCAN, since our DFT code can't add it with our PAW files that hold 4f electrons in the core."], "caution": "The crystal's structure or ground state is in some doubt; see the notes after the results.", "values": {"plasma_frequency_eV": 3.44, "rms_fermi_velocity_1e5_m_per_s": 3.82, "resistivity_times_mean_free_path_1e-16_ohm_m2": 18.0, "lowest_plasma_frequency_eV": 3.3, "highest_plasma_frequency_eV": 3.51, "resistivity_times_mean_free_path_along_best_axis_1e-16_ohm_m2": 16.9, "resistivity_times_mean_free_path_along_worst_axis_1e-16_ohm_m2": 20.4}, "structure": {"cell": {"a": 4.241, "c": 14.456}, "sites": [["Pr", "4a", 0, 0, 0], ["Pt", "4a", 0, 0, 0.4123], ["Si", "4a", 0, 0, 0.5807]], "relaxed_in": "r²SCAN", "starting_structure": "a calculated one from the Materials Project"}, "ground_state": {"method": "r²SCAN", "program": "our DFT code", "energy_above_hull_meV_per_atom": 0, "magnetic_order_without_4f_moments": "none"}, "notes_on_the_results": {"notes": ["The plasma frequency is 3.51 eV in the ab plane and 3.30 along c, with a root mean square of 3.44. On their own k-mesh, these sums have 0.67 states per eV and atom at the Fermi level.", "The resistivity times λ is 16.9 × 10⁻¹⁶ Ω m² in the ab plane and 20.4 along c, with a harmonic mean of 18.0.", "The remaining notes are on the crystal's structure and ground state.", "Learned potentials relaxed some other structures of this formula and put them higher, and DFT didn't calculate them, so one may still be lower."]}, "run_times": {"this_property": ["Our DFT code, r²SCAN single point with band energies, 2 runs (6 atoms, 400 k-points): 15 s (bands at 65 k-points) and 23 s (bands at 161 k-points) on 4 vCPUs (AMD EPYC).", "Our DFT code, r²SCAN single point with band energies, 3 runs (6 atoms, 400 k-points): from 11 s (bands at 320 k-points) to 15 s (bands at 387 k-points) on 16 vCPUs (AMD EPYC), summing to 39 s.", "BoltzTraP2, band interpolation and Boltzmann transport, 3 runs (6 atoms, 7 bands): from 3 s (65 irreducible k-points) to 6 s (387 irreducible k-points) on 4 vCPUs (AMD EPYC), summing to 12 s.", "Together these used 14 vCPU-minutes."]}}